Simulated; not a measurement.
{"formula": "FeSn(PO4)2", "space_group": "P2_1/m", "property": "magnetic ground state among collinear orders", "method": {"name": "r²SCAN+U (U = 2.5 eV on Fe)", "program": "dft", "known_error": "On oxides and halides with a U in our tests, it told rightly whether a magnet has a net moment or is an antiferromagnet in 158 of 184, missed measured ordered moments by 0.3 μB on average, and gave an order to 10 of 11 that really have none. Its competing phases and elements may have used any of our builds. Put on one zero, their energies agreed within 0.13 meV per atom in nine of ten, but about one magnetic run in fifty ended in another state."}, "notes": ["The moments are spins alone, and a site's is that within a sphere whose radius is about 0.4 of its atom's shortest bond.", "The values with spin–orbit coupling rest on a further run, with no atom moved and the spins started along c. All the others leave it out.", "In our tests on oxides, the gap in r²SCAN with a U missed measured ones by 0.5 eV on average, and was about as often too wide as too narrow."], "caution": "Some of these results are doubtful; see the notes after them.", "structure": {"cell": {"a": 4.945, "b": 5.937, "c": 9.886, "beta": 91.1}, "sites": [["Fe", "2e", 0.0696, 0.25, 0.2262], ["Sn", "2e", 0.4319, 0.25, 0.7233], ["P", "2e", 0.6102, 0.25, 0.4117], ["P", "2e", 0.865, 0.25, 0.9091], ["O", "2e", 0.1643, 0.25, 0.8717], ["O", "2e", 0.3093, 0.25, 0.3898], ["O", "2e", 0.6823, 0.25, 0.5637], ["O", "2e", 0.8418, 0.25, 0.0598], ["O", "4f", 0.2911, 0.5503, 0.1618], ["O", "4f", 0.2476, 0.5443, 0.6567]], "relaxed_in": "r²SCAN+U (U = 2.5 eV on Fe)", "starting_structure": "a calculated one from the Materials Project"}, "values": {"magnetic_order": "antiferromagnetic", "kind_of_order_is_decided_in_this_method": true, "net_moment_μB_per_formula_unit": 0.0, "site_moments_μB": {"Fe": [3.4, -3.4]}, "with_spin_orbit": {"sizes_of_spin_moments_μB": {"Fe": 3.39}}, "without_it_on_the_same_k_points": {"sizes_of_spin_moments_μB": {"Fe": 3.4}}, "list_of_orders": [{"order": "the ground state's order (spins opposed in all of the Fe–Fe pairs at 4.95 Å, half at 5.40 Å and half at 6.22 Å)", "energy_meV_per_magnetic_atom": -3.3}, {"order": "spins opposed in none of the Fe–Fe pairs at 4.95 Å, half at 5.40 Å and half at 6.22 Å", "energy_meV_per_magnetic_atom": -2.6}, {"order": "spins opposed in all of the Fe–Fe pairs at 4.95 Å, all at 5.40 Å and all at 6.22 Å", "energy_meV_per_magnetic_atom": -2.2}, {"order": "spins opposed in all of the Fe–Fe pairs at 4.95 Å, all at 5.40 Å and none at 6.22 Å", "energy_meV_per_magnetic_atom": -2.1}, {"order": "parallel spins", "energy_meV_per_magnetic_atom": 0}]}, "ground_state": {"method": "r²SCAN+U", "program": "dft", "energy_above_hull_meV_per_atom": 29}, "notes_on_the_results": {"notes": ["By their coarse meshes of k-points, the list's energies can be several meV off.", "Spins are opposed in all of the Fe–Fe pairs at 4.95 Å and in half at 5.40 Å. The spins form (110) layers 1.4 to 2.4 Å apart, two up and two down.", "This is the lowest state found from 11 collinear starts. The list's distances and energies, per Fe, are from rougher runs with fewer k-points, on the structure relaxed from parallel spins. With the full k-points, and relaxed only where that promised a gain, this state lies 3.3 meV per Fe below parallel spins. Relaxing this order promised next to no gain, so its structure is the one to which the parallel start relaxed. The list leaves out further states, from −1.5 up.", "The electrons with a U may settle in several states, and this is the lowest that a search found in this cell."]}}